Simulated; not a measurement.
{"formula": "Bi4ZnO9", "space_group": "P2/c", "property": "electric field gradients and quadrupole couplings", "method": {"name": "r²SCAN", "program": "dft", "known_error": "In our tests on 74 crystals, 83 quadrupole couplings of various elements lay typically 10% from the measured ones, and within 25% four times in five, though small ones can be far off."}, "notes": ["The gradients are for atoms at rest. Vzz is the tensor's principal value of largest size. A coupling is the size of eQVzz/h, for the isotope's tabulated quadrupole moment Q (Stone, IAEA, INDC(NDS)-0833, 2021, and for Bi arXiv:2503.19488). A site's number counts its element's sites in the structure's order. The gradients are calculated with harder PAW data than usual, which can change the gradients at elements other than Bi by about a tenth.", "Spin–orbit coupling is left out, which can move the gradients at and beside Bi. In our tests it moved some heavy elements' by next to nothing, and Bi's in Bi₂Se₃ by over half.", "The remaining notes are on the crystal's structure and ground state.", "The gap of an oxide of Zn, Cd, In or tetravalent Sn in r²SCAN is often half the real one."], "caution": "Some of these results are doubtful; see the notes after them.", "structure": {"cell": {"a": 8.087, "b": 5.69, "c": 11.118, "beta": 128.01}, "sites": [["Bi", "4g", 0.2049, 0.1856, 0.0628], ["Bi", "4g", 0.3701, 0.283, 0.849], ["Zn", "2e", 0, 0.2103, 0.25], ["O", "2f", 0.5, 0.0515, 0.25], ["O", "4g", 0.1212, 0.1452, 0.612], ["O", "4g", 0.1686, 0.3785, 0.2038], ["O", "4g", 0.2407, 0.0016, 0.4136], ["O", "4g", 0.3097, 0.4537, -0.0009]], "relaxed_in": "r²SCAN", "starting_structure": "a calculated one from the Alexandria database"}, "values": {"sites": {"Bi1": {"Vzz_1e21_V_per_m2": 16.1, "asymmetry": 0.99, "isotope": "209Bi", "quadrupole_coupling_size_MHz": 164, "highest_NQR_line_MHz": 25.0}, "Bi2": {"Vzz_1e21_V_per_m2": 25.3, "asymmetry": 0.91, "Vzz_axis": "at 83° to its shortest bond (to O)", "isotope": "209Bi", "quadrupole_coupling_size_MHz": 258, "highest_NQR_line_MHz": 39.9}, "Zn": {"Vzz_1e21_V_per_m2": -5.48, "asymmetry": 0.21, "isotope": "67Zn", "quadrupole_coupling_size_MHz": 16.2, "highest_NQR_line_MHz": 4.81}, "O1": {"Vzz_1e21_V_per_m2": 9.95, "asymmetry": 0.71, "isotope": "17O", "quadrupole_coupling_size_MHz": 6.16, "highest_NQR_line_MHz": 1.71}, "O2": {"Vzz_1e21_V_per_m2": -10.1, "asymmetry": 0.51, "isotope": "17O", "quadrupole_coupling_size_MHz": 6.28, "highest_NQR_line_MHz": 1.8}, "O3": {"Vzz_1e21_V_per_m2": 11.9, "asymmetry": 0.99, "isotope": "17O", "quadrupole_coupling_size_MHz": 7.36, "highest_NQR_line_MHz": 1.95}, "O4": {"Vzz_1e21_V_per_m2": -7.04, "asymmetry": 0.97, "isotope": "17O", "quadrupole_coupling_size_MHz": 4.36, "highest_NQR_line_MHz": 1.16}, "O5": {"Vzz_1e21_V_per_m2": 10.5, "asymmetry": 0.46, "isotope": "17O", "quadrupole_coupling_size_MHz": 6.49, "highest_NQR_line_MHz": 1.87}}}, "ground_state": {"method": "r²SCAN", "program": "dft", "energy_above_hull_meV_per_atom": 64, "magnetic_order": "none"}, "notes_on_the_results": {"notes": ["By Löwdin's projections, Bi1's p orbital along the axis of Vzz holds 0.56 electrons, and the two across it 0.57 each on average; Bi2's p orbital along the axis of Vzz holds 0.51 electrons, and the two across it 0.54 each on average. These counts move charge from anions to cations, so they compare only between sites with like neighbours, and to about 0.03 electron. In our tests an imbalance of under 0.2 electron followed the gradient poorly.", "Where the asymmetry is near 1, Vzz's sign and axis say little."]}, "run_times": {"this_property": ["r²SCAN single point with electric field gradients (28 atoms, 100 k-points, 800 eV cutoff): 49 s on 16 vCPUs (AMD EPYC).", "r²SCAN single point (28 atoms, 100 k-points): 19 s on 16 vCPUs (AMD EPYC).", "Together these used 18 vCPU-minutes."]}}